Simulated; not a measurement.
{"formula": "MnFeGe", "space_group": "P-3m1", "property": "dilute substitutional solute", "of": {"solute": "Se"}, "method": {"name": "r²SCAN supercell, relaxed in a fixed cell and corrected for its strain", "program": "dft", "known_error": "In pure non-magnetic metals, plain r²SCAN missed 22 measured heats of solution by 0.13 eV on average and up to 0.5, 32 changes of volume by 0.6 Å³ and up to 3.8, with transition metals' the worst, and 18 bindings with a vacancy by 0.07 eV and up to 0.2, and all three heats at saturation were 0.3 to 0.7 eV too high; no compound was checked; no magnet was checked in this functional."}, "notes": ["One atom of Se took the place of one of Ge or Fe or Mn in a ferrimagnetic supercell of 72 atoms that repeats every 9.8 Å, and the atoms were relaxed in the fixed cell. Each of four unlike sites was calculated.", "An element's sites are numbered in the order in which the structure lists them.", "The remaining notes are on the crystal's structure and ground state.", "r²SCAN puts the magnetic metals Cr, Fe and Co too low in energy beside many of their compounds, so one that has been made can seem unstable, most of all where that element is among its competing phases.", "r²SCAN can give a metal moments that are too large, or that the real one lacks, and can choose the wrong order.", "r²SCAN's large moments on Mn made several metals' volumes over 5% too large in our tests."], "caution": "The crystal's structure or ground state is in some doubt; see the notes after the results.", "values": {"replaces": "Ge", "heat_of_solution_from_its_element_eV": 0.4, "chemical_potential_of_the_replaced_atom_for_that_heat_from_its_element_eV": -0.2, "heat_of_solution_at_saturation_eV": 2.08, "change_of_volume_Å3_per_solute_atom": 5.0}, "structure": {"cell": {"a": 4.132, "c": 5.325}, "sites": [["Mn", "1a", 0, 0, 0], ["Mn", "1b", 0, 0, 0.5], ["Fe", "2d", "1/3", "2/3", 0.2014], ["Ge", "2d", "1/3", "2/3", 0.7387]], "relaxed_in": "r²SCAN", "starting_structure": "a calculated one from the Open Quantum Materials Database"}, "ground_state": {"method": "r²SCAN", "program": "dft", "energy_above_hull_meV_per_atom": 97, "magnetic_order": "ferrimagnetic"}, "notes_on_the_results": {"notes": ["Its heat of solution on Ge is 0.40 eV, counted from trigonal Se (space group P3_121). By these energies the host lies above a mixture of other phases, and so can't grow in equilibrium. The conditions that those would set stand in for its growth, and of them the one that favours the solute most is taken, with a chemical potential, counted from the element at 0 K, of −0.20 eV for Ge, in equilibrium with solid Fe₃Ge from the Materials Project and solid Fe₉Ge (structure by analogy). The heat would be 1.78 eV on Fe, 2.12 eV on Mn2 and 2.38 eV on Mn1, in the growth that favours each. So those differences needn't be site preferences. The Se prefers the site of Ge to that of Fe by 1.44 eV where the host is grown poorest in Ge, and the site of Ge to that of Fe by 1.17 eV where it is poorest in Fe or Mn. At saturation the heat on Ge is 2.08 eV, with chemical potentials, counted from the elements at 0 K, of −1.68 eV for Se and −0.20 eV for Ge, in equilibrium with solid Fe₃Ge from the Materials Project, solid Mn₄FeGe₃ from the Materials Project, solid MnSe from the Materials Project and solid Fe₉Ge (structure by analogy). That heat depends on how stable solid Fe₉Ge really is, for which only a predicted structure was used. The higher the heat at saturation, the less dissolves. The host lies 86 meV per atom above its competing phases of other formulas, and is taken as level with them for the chemical potentials, which is a convention: setting them by the host and some of those phases could move a heat by many times that much.", "With the Se on Ge, relaxing moves the nearest atoms: 5 Fe by between 0.02 Å inwards and 0.12 Å outwards; 6 Mn by 0.05 Å outwards on average. The Se ends 0.09 Å off the site, and as nearest neighbours has 5 Fe at 2.37 to 3.06 Å and 6 Mn at 2.78 Å. By the cell's stress and the host's bulk modulus, each atom of Se would swell the crystal by 5.0 Å³, or 38% of a mean atom's volume. One Fe lies 7.8 Å away, about as far as the supercell reaches, yet its bond to one Ge, which is 5.3 Å from the defect, goes from 2.86 to 2.72 Å. So the distortion may be that of the defect and its copies together, and a lone one's may differ. The Se has next to no moment. It changes the crystal's net moment by +0.95 μB.", "On Fe the Se would change the volume by +17.8 Å³, and has 6 Mn at 2.60 to 3.02 Å, 5 Ge at 2.69 to 3.42 Å and 3 Fe at 2.78 Å. On Mn2 it would change the volume by +15.7 Å³, ends 0.58 Å off the site, and has 1 Mn at 2.37 Å, 3 Fe at 2.52 Å and 3 Ge at 2.70 Å. On Mn1 it would change the volume by +12.0 Å³, and has 6 Fe at 2.51 Å, 2 Mn at 2.66 Å and 6 Ge at 2.96 Å.", "No site between the atoms was calculated. Each cell was relaxed again after the Se had been pushed 0.3 Å off its place, so that no symmetry could hold it. That lowered the cell's energy by 0.14 eV for the lone Se on Mn2, and the results above are for that form. A lower form may still have been missed. Zero-point motion and the entropy of vibrations are left out.", "The remaining notes are on the crystal's structure and ground state.", "The crystal's relaxation began in space group P6_3/mmc with 6 atoms in the primitive cell, and didn't keep that symmetry.", "The crystal lies 97 meV per atom above another structure of this formula, one built by analogy with a form of MnNiGe, in space group Pnma.", "Against the structure on which the magnetic orders were first compared, the lowest one's relaxation strains the crystal by up to 1.3% and shifts atoms by up to 0.26 Å."]}, "run_times": {"this_property": ["Choice of a supercell: 3 s on 16 vCPUs (AMD EPYC).", "r²SCAN single point (6 atoms, 1,920 k-points, spin-polarised): 42 s on 16 vCPUs (AMD EPYC).", "r²SCAN single point, 7 runs (spin-polarised): from 36 s (6 atoms, 1,920 k-points) to 18 min (72 atoms, 160 k-points) on 16 vCPUs (AMD EPYC), summing to 42 min.", "r²SCAN relaxation in a fixed cell, 13 runs (72 atoms, 3×3×3 k-mesh, spin-polarised): from 66 s (4 steps) to 15 min (10 steps) on 16 vCPUs (AMD EPYC), summing to 70 min.", "Together these used 30 vCPU-hours.", "Its runs, timed or not, include those on the perfect crystal, but not any shared ones behind its elements' energies and its competing phases."]}}